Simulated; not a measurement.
{"formula": "YPd3As2", "space_group": "P-3m1", "property": "relaxed structure and formation energy", "method": {"name": "r²SCAN", "program": "dft", "known_error": "On compounds other than oxides and halides in our tests, it missed measured formation enthalpies by 0.06 eV per atom and volumes by 1.6% on average. Its competing phases and elements may have used any of our builds. Put on one zero, their energies agreed within 0.13 meV per atom in nine of ten, but about one magnetic run in fifty ended in another state."}, "notes": ["A learned potential took the relaxation's first steps, and DFT finished it. No distortion of lower symmetry was looked for, except any that an order of spins or orbitals brings, so the crystal may be unstable against one.", "The hull is built from a list of measured and predicted phases of these elements, in the same method. Most of those were relaxed by a learned potential and then loosely by DFT, which in a few left the potential's cell as it was.", "In our tests the cohesive energies of 22 transition metals missed by 0.4 eV per atom on average, and a compound carries its elements' errors in proportion.", "The states at the Fermi level are averaged over about 0.1 eV.", "A label such as Pd1 counts that element's sites, in the structure's order.", "The formation energy is relative to hcp Y (ferromagnetic in r²SCAN, unlike the real metal; the moments lower that metal by about 40 meV per Y atom), fcc Pd (ferromagnetic in r²SCAN, unlike the real metal; the moments lower that metal by about 10 meV per Pd atom) and black As (not its usual form)."], "values": {"formation_energy_eV_per_atom": -0.774, "energy_above_hull_meV_per_atom": 80, "cohesive_energy_eV_per_atom": 4.47, "band_gap_eV": 0.0, "states_at_fermi_level_per_eV_per_atom": 0.49, "unenhanced_sommerfeld_coefficient_mJ_per_K2_per_mol_of_atoms": 1.14, "density_g_per_cm3": 8.81, "volume_Å3_per_atom": 17.53, "magnetic_order": "none", "dimensions_of_bonding": 3, "is_polar": false, "nearest_neighbours_Å": {"Pd–As": 2.5, "Pd–Pd": 2.76, "Y–As": 3.01}, "neighbours": {"Y": "6 As at 3.01 Å and 8 Pd (6 at 3.24 and 2 at 3.30 Å) [YAs₆ octahedron]", "Pd1": "6 Pd at 2.76 Å, 6 As at 2.94 Å and 2 Y at 3.30 Å [PdAs₆ octahedron, angles 86 to 94°]", "Pd2": "4 As (3 at 2.50 and 1 at 2.80 Å), 3 Pd at 2.76 Å and 3 Y at 3.24 Å", "As": "7 Pd (3 at 2.50, 1 at 2.80 and 3 at 2.94 Å) and 3 Y at 3.01 Å"}, "lowest_mixture_of_other_formulas": [{"formula": "Pd5As2", "space_group": "P6_3", "share_of_atoms": 0.518, "formation_energy_eV_per_atom": -0.376, "structure_is_by_analogy": true}, {"formula": "Y3Pd7As4", "space_group": "C2/m", "share_of_atoms": 0.259, "formation_energy_eV_per_atom": -0.984, "structure_is_from": "Alexandria"}, {"formula": "YAs", "space_group": "Fm-3m", "share_of_atoms": 0.222, "formation_energy_eV_per_atom": -1.816, "structure_is_from": "the Materials Project"}], "energy_above_that_mixture_meV_per_atom": 80}, "structure": {"cell": {"a": 4.291, "c": 6.597}, "sites": [["Y", "1a", 0, 0, 0], ["Pd", "1b", 0, 0, 0.5], ["Pd", "2d", "1/3", "2/3", 0.3161], ["As", "2d", "1/3", "2/3", 0.7402]], "relaxed_in": "r²SCAN", "before_relaxation": {"source": "a calculated one from the Open Quantum Materials Database", "space_group": "P-3m1", "cell": {"a": 4.31, "c": 6.57}, "sites": [["Y", "1a", 0, 0, 0], ["Pd", "1b", 0, 0, 0.5], ["Pd", "2d", "1/3", "2/3", 0.3116], ["As", "2d", "1/3", "2/3", 0.7416]]}}, "notes_on_the_results": {"notes": ["Through its 6 As, Y shares faces with 2 Pd, edges with 6 Y and 6 Pd, and corners with 24 Pd. Through its 6 As, Pd1 shares faces with 2 Y and 6 Pd, edges with 6 Pd, and corners with 12 Y and 6 Pd (Pd–As–Pd 139°). Through its 4 As, Pd2 shares faces with 3 Pd, edges with 3 Y and 3 Pd, and corners with 6 Y and 9 Pd (Pd–As–Pd 118 to 139°).", "Another structure of this formula, one built by analogy with a form of GdPd₃As₂, in space group C2/m, lies 70 meV per atom below the crystal. That structure has a formation energy of −0.845 eV per atom and 17.8 Å³ per atom, and is listed with 18 atoms in its primitive cell. On its own mesh of k-points, that structure's gap is zero in r²SCAN.", "No lower state came from starting with parallel spins."]}, "run_times": {"relaxation_and_ground_state": ["The learned potential PET-MAD, first guess at the structure, which DFT may not use (6 atoms): 12 s on 4 vCPUs (AMD EPYC).", "r²SCAN single point, 5 runs (6 atoms): from 8 s (108 k-points, spin-polarised) to 21 s (972 k-points) on 4 vCPUs (Intel Xeon), summing to 64 s.", "r²SCAN relaxation (6 atoms, 450 k-points, 6 steps): 16 s on 4 vCPUs (Intel Xeon).", "r²SCAN relaxation (6 atoms, 972 k-points, 6 steps): 8 s on 16 vCPUs (Intel Xeon).", "r²SCAN single point with band energies (6 atoms, 450 k-points, bands at 254 k-points): 16 s on 4 vCPUs (Intel Xeon).", "Together these used 9.3 vCPU-minutes."]}}